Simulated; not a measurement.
{"formula": "BaAu2Zn", "space_group": "R-3m", "property": "orbital make-up of the electronic states", "method": {"name": "r²SCAN, with Löwdin's projections of the states", "program": "our DFT code", "known_error": "In our tests on 61 crystals, our DFT code and VASP agreed within 0.05 eV on a centre and 1 point on a share nine times in ten, but another choice of orbitals often changes a share by 10 to 60% of itself, and typically moves a centre by 0.1 eV, or by 0.3 for an early metal's d and 0.7 for a metal's p."}, "notes": ["Our DFT code projects the states on free atoms' orbitals, made orthogonal by Löwdin's method, and our own script averages over energy, so counts and shares are approximate.", "A shell's centre is the mean energy of the middle 80% of its filled states, over all its element's atoms, and its marks are the means around their 10% and 90% points. Its count includes its share of the bonds, so a formally empty shell has one too.", "In our tests against measurement (in arXiv:1505.05245 and arXiv:2007.11150), r²SCAN put the d states of Zn and Cd 1.6 to 3.2 eV too high.", "Energies are from the Fermi level, and states are counted down to −12 eV, or −17 for Ba 5p and Zn 3d. A shell may have gaps between its marks, so its centre is a mean and needn't be a level. Weight in a distant band can pull a mark far out, and the centre too.", "Densities of states are of both spins, and are converged to about 5%, except beside narrow peaks and in dips. Those at the Fermi level are averaged over about 0.1 eV, so beside a steep edge they take in its tail.", "The empty d shell of Ba is projected on for the shares, and not for the counts.", "The d shell of Ba is wide enough to take in part of the neighbours' states, so its weight at the Fermi level can be too high.", "These states are calculated without spin–orbit coupling, which would split Au 5d and Ba 5p."], "caution": "Some of these results are doubtful; see the notes after them.", "structure": {"cell": {"a": 4.578, "c": 16.792}, "sites": [["Ba", "3a", 0, 0, 0], ["Au", "6c", 0, 0, 0.2026], ["Zn", "3b", 0, 0, 0.5]], "relaxed_in": "r²SCAN", "starting_structure": "a calculated one from the Alexandria database"}, "values": {"filled_shells": {"Ba 5p": {"electrons_per_atom": 6.0, "centre_eV": -14.12, "lower_mark_eV": -14.3, "upper_mark_eV": -14.0}, "Au 5d": {"electrons_per_atom": 9.8, "centre_eV": -4.81, "lower_mark_eV": -6.1, "upper_mark_eV": -3.7}, "Zn 3d": {"electrons_per_atom": 10.0, "centre_eV": -7.72, "lower_mark_eV": -8.0, "upper_mark_eV": -6.9}}, "states_at_the_fermi_level_per_eV_per_atom": 0.43, "mean_states_per_eV_per_atom_in_ranges_from_the_fermi_level": {"−1.5 to 0 eV": 0.27, "−0.3 to 0 eV": 0.31, "0 to 0.3 eV": 0.57, "0 to 1.5 eV": 0.64}, "shares_at_the_fermi_level_percent": {"Ba 5d": 34, "Au 5d": 6, "the rest": 60}, "states_at_the_fermi_level_per_eV_per_atom_of_its_element": {"Ba 5d": 0.58, "Au 5d": 0.048, "Zn 3d": 0.005}}, "ground_state": {"method": "r²SCAN", "program": "our DFT code", "energy_above_hull_meV_per_atom": 46, "magnetic_order": "none"}, "notes_on_the_results": {"notes": ["Within 1.5 eV of the Fermi level the density of states, per eV and atom and averaged over about 0.1 eV, is highest (0.95) at +0.90 eV. Within 1.5 eV of the Fermi level it is lowest (0.22) at −0.85 eV.", "The rest of the states lies in shells that aren't named, such as most elements' outer s, or in no orbital, as between the atoms. At the Fermi level it is so large that the named shells are a poor description. Most metals' empty p shells aren't projected on, so their neighbours' counts and shares take in part of that weight."]}, "run_times": {"this_property": ["Our DFT code, r²SCAN single point with density of states, 2 runs (4 atoms, 9×9×9 k-mesh, 17×17×17 k-mesh for the density of states): 33 s each on 4 vCPUs (AMD EPYC).", "Of these, the runs added for the analysis of the shells (methods run: r²SCAN) used 2.2 vCPU-minutes.", "Of these, the runs added for the analysis of the Fermi level (methods run: r²SCAN) used 2.2 vCPU-minutes.", "A calculation may also rest on runs that weren't added for it."]}}